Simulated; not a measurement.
{"formula": "BaCaBiH", "space_group": "P4/nmm", "property": "spin–orbit splittings at the band edges", "method": {"name": "r²SCAN with spin–orbit coupling", "program": "dft", "known_error": "In our tests on 11 semiconductors with no atom heavier than tellurium, r²SCAN's split-off energies were typically 5% under the measured ones (in Carrier and Wei, arXiv:cond-mat/0403409), while its gaps are usually too narrow, and its spin splittings have had only one test against measurement (Sakano et al., arXiv:1205.3005)."}, "notes": ["The bands, and so the gap, were made self-consistent with spin–orbit coupling, with no atom moved.", "The crystal has an inversion, which with time reversal keeps every level twofold, so no band's spins are split.", "The remaining notes are on the crystal's structure and ground state.", "Without spin–orbit coupling, the gap in r²SCAN+rVV10 of a compound of Pb, Bi or Po can be far wider than the real one, as it is in PbTe and Bi₂Te₃.", "With spin–orbit coupling a gap in r²SCAN+rVV10 is usually too narrow, so it needn't be nearer the real one than the gap without."], "values": {"r²SCAN_gap_without_the_coupling_eV": 1.29, "r²SCAN_gap_with_the_coupling_eV": 0.83, "valence_top_at": "Γ", "conduction_bottom_at": "M", "valence_spin_splitting_meV": 0, "valence_spin_splitting_coefficient_α_eV_Å": 0, "conduction_spin_splitting_meV": 0, "conduction_spin_splitting_coefficient_α_eV_Å": 0}, "structure": {"origin_choice": 2, "cell": {"a": 5.023, "c": 9.494}, "sites": [["Ba", "2c", 0.25, 0.25, 0.387], ["Ca", "2a", 0.75, 0.25, 0], ["Bi", "2c", 0.25, 0.25, 0.7946], ["H", "2b", 0.75, 0.25, 0.5]], "relaxed_in": "r²SCAN+rVV10", "starting_structure": "a calculated one from the Alexandria database"}, "ground_state": {"method": "r²SCAN+rVV10", "program": "dft", "energy_above_hull_meV_per_atom": 77, "magnetic_order": "none"}, "notes_on_the_results": {"notes": ["Without the coupling, neither edge is a threefold level that lies clear of the other bands, so no split-off energy is given."]}, "run_times": {"this_property": ["r²SCAN single point, 2 runs (8 atoms): 10 s (75 k-points) and 14 s (192 k-points) on 4 vCPUs (Intel Xeon).", "r²SCAN single point with band energies, 3 runs (8 atoms, 75 k-points): from 9 s (bands at 13 k-points) to 15 s (bands at 43 k-points) on 4 vCPUs (Intel Xeon), summing to 35 s.", "r²SCAN+SOC single point with band energies (8 atoms, 75 k-points, with a search for the band edges over many further k-points): 9 s on 16 vCPUs (Intel Xeon).", "Together these used 6.3 vCPU-minutes."]}}